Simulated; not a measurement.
{"material": "amorphous In₅₄Zn₄₆ oxide", "family": "amorphous oxide semiconductors", "design": {"base": "In", "second": "Zn", "second_percent": 46, "third": null, "third_percent": 0, "fourth": null, "fourth_percent": 0}, "nominal_atomic_percent": {"In": 23.79, "O": 55.95, "Zn": 20.26}, "method": "One cell of this glass, which learned potentials quenched from the melt and DFT then relaxed. One cell's values scatter about the glass's. Springs kept the hot anions from pairing. So fast a quench leaves more disorder than a real glass has, and the composition may really crystallise or unmix. VASP then calculated the cells in r²SCAN+rVV10 at one k-point, without spin. A cell counts as relaxed if no force is over 0.15 eV/Å. A learned potential proposes how the ions follow a strain or a field, and directions in which it slides are pinned. That can leave one cell's modulus a fifth too high. The moduli are Voigt's averages, an upper bound. Neighbours are counted within 1.32 times the cation's usual distance to its three nearest anions, and their means are over the cations. The mean bond length averages each kind of bond's median. The formation energy is from the elements' crystals and molecules, whose runs had their own cutoff and k-meshes, with no correction. The electrons' responses are plain r²SCAN's. The spectrum is of independent electrons on a finer mesh, with the empty bands raised by HSE06's shift. Tauc's line is fitted where α is 30,000 to 200,000 per cm, and no gap is given where it ends well below the cells' lowest transitions. The index is at 633 nm, from ε∞ in a finite field, with that spectrum's dispersion.", "check_against_measurements": {"summary": "Against measurements on dense films and bulk glasses of oxides and oxynitrides, this method's mean error, and its root-mean-square error in a change, were: density 1% low and 5% (45 cases); Young's modulus 18% low and 21% (29 cases); index 1% high and 3% (34 cases); dielectric constant κ 3% low and 37% (76 cases); Tauc gap 13% low and 23% (31 cases, and 1 with no value). Over amorphous materials of all sorts, they were 1% high and 2% for 50 bond lengths, and 1% high and 13% for 53 coordination numbers. No formation energy or thermal conductivity was compared.", "properties": {"density": {"bar": "met", "least_change_taken_as_resolved": "12%"}, "Young's modulus": {"bar": "missed, with an error in a change of 21% (23% among films), against a bar of 11% and 64% for predicting no change", "least_change_taken_as_resolved": "26%"}, "refractive index": {"bar": "missed, with an error in a change of 4.1% among films, against a bar of 3.5% and 19% for predicting no change", "least_change_taken_as_resolved": "7%"}, "dielectric constant κ": {"bar": "missed, with an error in a change of 37% (45% among films), against a bar of 15% and 90% for predicting no change", "least_change_taken_as_resolved": "57%"}, "mean bond length": {"bar": "missed, with an error in a change of 2.7% among films, against a bar of 2% and 22% for predicting no change", "least_change_taken_as_resolved": "4%"}, "mean coordination number": {"bar": "missed, with an error in a change of 13% (15% among films), against a bar of 10% and 69% for predicting no change", "least_change_taken_as_resolved": "17%"}}}, "atoms_in_the_cell": {"In": 24, "O": 56, "Zn": 20}, "density_g_per_cm3": 6.46, "youngs_modulus_gpa": 100.204, "mean_coordination": 4.909, "mean_bond_length_angstrom": 2.095, "formation_energy_ev_per_atom": -1.668, "bulk_modulus_gpa": 99.852, "shear_modulus_gpa": 37.593, "failures": [], "structure_from_the_learned_potential": {"cubic_cell_side_angstrom": 10.871, "positions_angstrom": {"In": [[0.684, 5.004, 5.512], [9.247, 10.256, 4.309], [8.77, 5.122, 7.932], [9.285, 2.535, 5.804], [2.417, 7.493, 1.337], [5.775, 2.905, 7.779], [7.899, 8.254, 9.709], [2.79, 4.251, 10.715], [6.622, 5.309, 5.307], [10.32, 6.496, 0.332], [3.369, 6.79, 4.545], [5.336, 4.994, 2.097], [5.438, 2.381, 0.2], [7.89, 7.551, 2.379], [1.604, 1.545, 5.814], [3.281, 9.048, 7.002], [2.994, 1.506, 8.753], [5.317, 10.322, 9.692], [9.035, 7.76, 6.292], [7.852, 0.016, 1.22], [8.488, 2.136, 9.297], [7.48, 10.742, 7.311], [1.949, 9.948, 3.65], [0.22, 10.013, 8.524]], "O": [[8.502, 1.438, 4.199], [0.31, 0.484, 4.493], [1.368, 8.528, 7.604], [2.162, 3.065, 4.184], [4.676, 5.282, 4.058], [6.092, 6.914, 1.65], [1.204, 0.79, 7.799], [6.488, 9.225, 8.289], [8.021, 4.026, 6.262], [9.283, 0.824, 10.646], [9.625, 10.651, 2.289], [9.26, 9.059, 8.196], [0.346, 3.179, 6.566], [1.417, 5.973, 3.669], [9.947, 3.718, 9.281], [3.986, 0.842, 10.577], [0.944, 10.369, 10.562], [3.382, 2.295, 6.732], [10.264, 6.081, 6.782], [6.468, 1.386, 1.749], [3.998, 10.595, 8.112], [0.962, 5.007, 0.97], [6.864, 9.366, 2.948], [7.3, 3.859, 8.87], [6.194, 1.293, 6.519], [10.272, 3.812, 4.112], [1.086, 7.541, 10.523], [2.439, 0.466, 2.237], [1.53, 2.571, 10.047], [2.007, 5.064, 8.84], [7.838, 9.531, 5.669], [6.246, 6.887, 9.575], [6.505, 1.293, 9.385], [8.826, 6.233, 9.798], [2.547, 5.706, 6.106], [7.026, 4.142, 3.495], [6.688, 9.519, 0.172], [7.42, 6.608, 7.051], [9.521, 6.177, 2.324], [4.809, 2.11, 4.16], [4.29, 3.281, 9.327], [3.908, 8.879, 0.374], [3.703, 5.989, 0.657], [3.822, 7.267, 8.35], [7.571, 7.001, 4.423], [9.055, 1.209, 7.462], [0.893, 8.616, 2.323], [5.104, 4.542, 6.645], [6.571, 4.085, 0.699], [10.253, 8.467, 4.737], [2.962, 10.535, 5.396], [0.09, 2.557, 1.652], [9.112, 8.322, 0.676], [4.799, 8.02, 5.8], [3.909, 3.363, 1.468], [3.459, 8.306, 3.105]], "Zn": [[0.823, 3.513, 8.391], [5.327, 8.748, 1.788], [0.339, 1.235, 0.235], [3.361, 2.044, 2.829], [10.855, 7.23, 3.435], [3.619, 5.306, 7.682], [1.08, 4.07, 2.804], [3.881, 3.687, 5.133], [10.713, 3.683, 0.125], [8.8, 4.605, 3.22], [1.673, 6.995, 8.713], [6.333, 8.603, 4.721], [6.995, 5.293, 10.246], [4.52, 0.901, 5.687], [10.252, 1.649, 3.113], [4.52, 7.216, 10.244], [6.658, 2.167, 3.527], [10.634, 9.504, 0.996], [5.762, 7.429, 7.643], [2.762, 10.505, 0.555]]}}, "structure_relaxed_by_dft": {"cubic_cell_side_angstrom": 10.843, "positions_angstrom": {"In": [[0.696, 4.996, 5.491], [9.201, 10.23, 4.291], [8.741, 5.103, 7.918], [9.267, 2.523, 5.787], [2.402, 7.444, 1.341], [5.758, 2.902, 7.741], [7.863, 8.216, 9.681], [2.787, 4.239, 10.682], [6.616, 5.308, 5.291], [10.3, 6.508, 0.322], [3.369, 6.792, 4.524], [5.326, 4.968, 2.098], [5.431, 2.361, 0.196], [7.875, 7.543, 2.368], [1.608, 1.547, 5.797], [3.25, 9.016, 6.983], [2.992, 1.493, 8.737], [5.286, 10.264, 9.675], [9.028, 7.751, 6.283], [7.833, 0.001, 1.211], [8.47, 2.13, 9.283], [7.461, 10.709, 7.326], [1.901, 9.912, 3.649], [0.204, 10.008, 8.501]], "O": [[8.477, 1.442, 4.174], [0.289, 0.492, 4.502], [1.325, 8.521, 7.559], [2.164, 3.065, 4.19], [4.662, 5.269, 4.06], [6.072, 6.89, 1.683], [1.216, 0.788, 7.77], [6.456, 9.179, 8.268], [7.982, 3.997, 6.259], [9.273, 0.83, 10.632], [9.605, 10.621, 2.285], [9.22, 9.054, 8.184], [0.352, 3.175, 6.544], [1.45, 5.969, 3.625], [9.92, 3.708, 9.256], [3.979, 0.828, 10.557], [0.952, 10.345, 10.513], [3.392, 2.302, 6.728], [10.243, 6.065, 6.772], [6.444, 1.364, 1.745], [3.998, 10.57, 8.066], [0.97, 5.02, 0.948], [6.86, 9.357, 2.954], [7.273, 3.836, 8.856], [6.197, 1.288, 6.487], [10.25, 3.825, 4.108], [1.099, 7.531, 10.478], [2.38, 0.464, 2.235], [1.539, 2.561, 10.023], [2.006, 5.044, 8.811], [7.826, 9.509, 5.672], [6.215, 6.849, 9.55], [6.505, 1.244, 9.348], [8.803, 6.217, 9.774], [2.496, 5.806, 6.113], [6.998, 4.127, 3.495], [6.664, 9.471, 0.182], [7.412, 6.588, 7.03], [9.502, 6.162, 2.299], [4.793, 2.068, 4.148], [4.301, 3.266, 9.319], [3.887, 8.846, 0.36], [3.707, 5.964, 0.657], [3.794, 7.266, 8.312], [7.591, 6.989, 4.412], [9.049, 1.204, 7.451], [0.884, 8.581, 2.308], [5.092, 4.557, 6.627], [6.582, 4.045, 0.72], [10.256, 8.463, 4.732], [2.934, 10.5, 5.379], [0.1, 2.572, 1.65], [9.083, 8.317, 0.67], [4.787, 8.011, 5.775], [3.896, 3.35, 1.469], [3.459, 8.306, 3.083]], "Zn": [[0.823, 3.489, 8.368], [5.286, 8.719, 1.804], [0.371, 1.241, 0.239], [3.343, 2.025, 2.814], [10.82, 7.199, 3.435], [3.595, 5.301, 7.639], [1.09, 4.068, 2.787], [3.908, 3.657, 5.106], [10.666, 3.693, 0.133], [8.773, 4.603, 3.209], [1.632, 6.97, 8.654], [6.323, 8.595, 4.72], [6.961, 5.262, 10.229], [4.51, 0.863, 5.692], [10.226, 1.651, 3.096], [4.483, 7.198, 10.193], [6.648, 2.142, 3.531], [10.614, 9.498, 0.98], [5.74, 7.396, 7.606], [2.752, 10.465, 0.565]]}}, "run_times": ["melt and quench on the learned potential PET-MAD-S 1.6, 6 runs (100 to 102 atoms): 5,627 to 13,929 s each on 4 vCPUs (AMD EPYC, Intel Xeon).", "r²SCAN+rVV10 relaxation in VASP, 6 runs (100 to 102 atoms): 780 to 4,420 s each on 16 vCPUs (AMD EPYC, Intel Xeon).", "r²SCAN response to a field in VASP, 4 runs (100 to 102 atoms): 1,815 to 4,792 s each on 16 vCPUs (AMD EPYC, Intel Xeon).", "r²SCAN+rVV10 force constants in VASP, 4 runs (100 to 102 atoms): 1,551 to 2,079 s each on 16 vCPUs (AMD EPYC, Intel Xeon).", "r²SCAN+rVV10 elastic constants in VASP, 6 runs (100 to 102 atoms): 2,380 to 3,690 s each on 16 vCPUs (AMD EPYC, Intel Xeon).", "HSE06 levels in VASP, 4 runs (100 to 102 atoms): 286 to 624 s each on 16 vCPUs (AMD EPYC, Intel Xeon).", "r²SCAN optical spectrum in VASP, 4 runs (100 to 102 atoms): 1,448 to 2,830 s each on 16 vCPUs (AMD EPYC, Intel Xeon)."]}